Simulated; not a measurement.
{"formula": "VMo2S4", "space_group": "C2/m", "property": "surface energy and work function", "of": {"face": "(0 0 1)", "terminations": ["half a plane of S, with V at 0.12 Å beneath it as cut", "half a plane of S, with Mo at 1.60 Å beneath it as cut"]}, "method": {"name": "r²SCAN on a slab", "program": "dft", "known_error": "In our r²SCAN tests on four faces of Fe and Ni, work functions were 0.25 to 1.0 eV too low, and Fe's mean surface energy matched measurement; other magnets' are untested."}, "notes": ["Those differ slightly, which adds to the error of any difference between the runs, and can by itself fail a check.", "The slab was started in the crystal's magnetic order, and no other was tried at the face.", "The surface stress is rough: in our test on one face of a metal, it went from 0.8 to 1.9 N/m with the mesh and the thickness.", "The moments are sizes, for each element's outermost atoms, however deep those lie. Each is within a sphere whose radius is about 0.4 of its atom's shortest bond, so a change in that bond at the face changes the value by that alone.", "The cut leaves half of one plane on each side, and a face that ends in a whole plane can have very different values.", "The cut breaks 16.5 Mo–S (2.56 to 2.61 Å), 9.4 V–S (2.47 Å) and 4.7 V–Mo (3.11 Å) bonds per nm², for the two new faces together.", "The slab's two sides differ, so its energy and stress are their means, and any pair of numbers is in the order of the terminations.", "The slab is bare and stoichiometric. A learned potential (PET-OMat) chose its cut and starting positions, from which r²SCAN relaxed it, with its middle held. A reconstruction may have been missed, and no other thickness was tried.", "The remaining notes are on the crystal's structure and ground state.", "r²SCAN can choose the wrong magnetic order, or give one to a crystal that really has none."], "caution": "Some of these results are doubtful; see the notes after them.", "values": {"mean_surface_energy_J_per_m2": 1.28, "work_function_eV": [4.57, 5.01], "mean_tensile_surface_stress_averaged_over_directions_N_per_m": 0.8, "outer_atoms_move_out_from_slab_middle_A": [{"S": 0.0}, {"S": 0.19}], "moment_within_spheres_of_topmost_atoms_μB": [{"V": 1.71, "Mo": 0.06}, {"V": 2.06, "Mo": 0.07}], "their_moment_within_spheres_in_the_crystal_μB": [{"V": 2.12, "Mo": 0.4}, {"V": 2.12, "Mo": 0.4}]}, "structure": {"cell": {"a": 13.027, "b": 3.256, "c": 5.961, "beta": 113.74}, "sites": [["V", "2a", 0, 0, 0], ["Mo", "4i", 0.2571, 0, 0.3153], ["S", "4i", 0.1087, 0, 0.4484], ["S", "4i", 0.3616, 0, 0.0229]], "relaxed_in": "r²SCAN", "starting_structure": "a measured one from the Crystallography Open Database", "slab": {"atoms": 28, "thickness_A": 10.9, "surface_cell": {"a": 6.51, "b": 6.71, "gamma": 76.1}}}, "ground_state": {"method": "r²SCAN", "program": "dft", "energy_above_hull_meV_per_atom": 21, "magnetic_order": "antiferromagnetic"}, "notes_on_the_results": {"notes": ["Relaxing forms new Mo–S bonds of 2.35 Å in place of severed ones.", "It moves S atoms by up to 2.8 Å, so the values are of a face that has rearranged, and may no longer end as it was cut.", "Another cut of this face gives 1.35 J/m², as the mean of its two sides.", "Another cut of this face, which the learned potential puts about as low or lower, wasn't calculated to the end or failed a check.", "The remaining notes are on the crystal's structure and ground state.", "In its magnetic order, a distortion strains the crystal by up to 0.2%, which is averaged out in the structure that is given.", "Calculated moments can open a gap as narrow as this crystal's in one that is really a metal, as r²SCAN's do in TaSe₂, though a real gap may also be wider."]}, "run_times": {"this_property": ["The learned potential PET-OMat, first guess at the structure, which DFT may not use (14 atoms): 7 s on 4 vCPUs (AMD EPYC).", "The learned potential PET-OMat, screening and relaxations of candidate slabs, 4 runs: from 68 s (at most 96 atoms, 1 face) to 3.4 min (at most 96 atoms, 14 faces) on 16 vCPUs (AMD EPYC), summing to 7.7 min.", "r²SCAN relaxation in a fixed cell, 6 runs (spin-polarised, cell with vacuum): from 49 s (28 atoms, 36 k-points, 6 steps) to 4.2 min (28 atoms, 42 k-points, 6 steps) on 16 vCPUs (AMD EPYC), summing to 15 min.", "r²SCAN single point, 8 runs (spin-polarised): from 59 s (14 atoms, 972 k-points) to 5.2 min (28 atoms, 90 k-points, cell with vacuum) on 16 vCPUs (AMD EPYC), summing to 17 min.", "r²SCAN single point with band energies, 2 runs (28 atoms, bands at 20 k-points, spin-polarised, cell with vacuum): 71 s (72 k-points) and 2.1 min (81 k-points) on 16 vCPUs (AMD EPYC).", "r²SCAN single point, 2 runs (spin-polarised, cell with vacuum): 5.2 min (28 atoms, 81 k-points) and 21 min (56 atoms, 45 k-points) on 16 vCPUs (AMD EPYC).", "r²SCAN single point with band energies (56 atoms, 45 k-points, bands at 17 k-points, spin-polarised, cell with vacuum): 22 min on 16 vCPUs (AMD EPYC).", "Together these used 24 vCPU-hours.", "These runs were for 6 cuts of its faces together."]}}